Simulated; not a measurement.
{"formula": "Ca2LuSbO6", "space_group": "R-3", "property": "spin–orbit splittings at the band edges", "method": {"name": "r²SCAN with spin–orbit coupling", "program": "dft", "known_error": "In our tests on 11 semiconductors with no atom heavier than tellurium, r²SCAN's split-off energies were typically 5% under the measured ones (in Carrier and Wei, arXiv:cond-mat/0403409), while its gaps are usually too narrow, and its spin splittings have had only one test against measurement (Sakano et al., arXiv:1205.3005)."}, "notes": ["The bands, and so the gap, were made self-consistent with spin–orbit coupling, with no atom moved.", "The crystal has an inversion, which with time reversal keeps every level twofold, so no band's spins are split.", "r²SCAN puts lutetium's filled 4f level too high, so it may form the valence top here or mix into it, where a real crystal's doesn't.", "Coordinates of k are in the reciprocal axes of the conventional cell.", "The remaining notes are on the crystal's structure and ground state.", "The gap in r²SCAN is typically 20 to 30% too narrow, by our tests.", "With spin–orbit coupling a gap in r²SCAN is usually too narrow, so it needn't be nearer the real one than the gap without."], "structure": {"cell": {"a": 5.711, "c": 13.85}, "sites": [["Ca", "6c", 0, 0, 0.2668], ["Lu", "3a", 0, 0, 0], ["Sb", "3b", 0, 0, 0.5], ["O", "18f", 0.0273, 0.4177, 0.2506]], "relaxed_in": "r²SCAN", "starting_structure": "a calculated one, made by putting other elements into a structure from the Materials Project or the Crystallography Open Database and relaxing it with the learned potential PET-OMat"}, "values": {"r²SCAN_gap_without_the_coupling_eV": 4.42, "r²SCAN_gap_with_the_coupling_eV": 4.29, "valence_top_at": "zone-boundary point k = (0.5, 0, 0.5)", "conduction_bottom_at": "Γ", "valence_spin_splitting_meV": 0, "valence_spin_splitting_coefficient_α_eV_Å": 0, "conduction_spin_splitting_meV": 0, "conduction_spin_splitting_coefficient_α_eV_Å": 0}, "ground_state": {"method": "r²SCAN", "program": "dft", "energy_above_hull_meV_per_atom": 27, "magnetic_order": "none"}, "notes_on_the_results": {"notes": ["Without the coupling, neither edge is a threefold level that lies clear of the other bands, so no split-off energy is given.", "The remaining notes are on the crystal's structure and ground state.", "The crystal lies 27 meV per atom above another structure of this formula, one from our own calculations in space group P2_1/c."]}, "run_times": {"this_property": ["r²SCAN+SOC single point with band energies (10 atoms, 4×4×4 k-mesh, with a search for the band edges over many further k-points): 17 s on 16 vCPUs (Intel Xeon)."]}}